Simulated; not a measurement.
{"material": "amorphous Nd₀.₇Hf₀.₃O₁.₆₅ on GaN", "family": "amorphous insulators on GaN and silicon carbide", "design": {"channel": "GaN", "host": "Nd", "guest": "Hf", "share": 0.3, "nitrogen": 0}, "what": "band alignment of amorphous Nd₀.₇Hf₀.₃O₁.₆₅ on GaN(0001)", "method": "The line-up is the mean of 10 stacks in r²SCAN, and the insulator's edges are the median of 6 vibrating cells in dielectric-dependent PBE0. All were quenched with the learned potential PET-MAD. The channel's edges are HSE06's, with spin–orbit coupling. The code is our DFT code, but for the channel's lattice and spin–orbit shift and the permittivity, which are VASP's. The interfaces are abrupt, with no interlayer. A stack has a gap if r²SCAN gives it over 0.3 eV at its one k-point. The others are averaged in, and the barriers are unsound if they are the majority. The optical permittivity is from r²SCAN in VASP.", "check_against_measurements": {"summary": "Barriers for holes were compared with 18 photoemission values from three groups, mostly of simple oxides on GaN. A change of insulator within one group's values was 0.63 eV off, against 1.03 eV for predicting no change, but among the metal oxides alone it was hardly better than predicting no change. Barriers for electrons failed the same check (1.6 eV off, no better than no change), and oxynitrides, the interface's own dipole and the other properties are unchecked.", "properties": {"barrier for holes": {"bar": "missed, with an error in a change of 0.63 eV, where 0.5 was allowed and predicting no change gives 1.03", "least_change_taken_as_resolved": "0.65 eV"}}, "failed": {"barrier for electrons": "an error in a change of 1.63 eV, against a bar of 0.50 and 1.60 for predicting no change"}}, "known_limit": "Against 12 measured cases on GaN and SiC, ten of this method's conduction edges were within about 0.8 eV, as often high as low. MgO's was about 3 eV too low, and that of an oxide of Al and Ti 1.5 eV too high. So a change in the barrier for electrons between insulators was no better than predicting none. Where our DFT code holds a lanthanide's 4f shell in the core, it uses pslibrary's PAW files with an added f projector. That projector was set by agreement with VASP, so a repeat in VASP isn't wholly independent.", "caveats": ["The learned potential treated Nd as La. DFT has Nd with its 4f shell in the core, so the edges leave out any 4f levels.", "By our own rule, a cell is partly crystallised if its cations' strongest Bragg peak is over half a perfect crystal's. Glassy ones have 0.15 to 0.4 of it, and some lie between.", "The hybrid's gaps of these glasses can miss those of real films by about 2 eV either way. Silica's is 9.9 eV against a measured 8.9 (Afanas'ev and Stesmans, 2000), and MgO's barriers on GaN are 2.3 eV for holes and 0.1 for electrons, against a measured 1.2 and 2.8 (Supardan and colleagues, 2019)."], "percent_of_stacks_with_a_gap": 100.0, "channel_gap_ev": 3.154, "values": {"electron_barrier_ev": 1.806, "hole_barrier_ev": 0.46, "insulator_gap_ev": 5.42, "density_g_cm3": 7.34, "optical_permittivity": 4.092}, "standard_errors_of_sampling": {"electron_barrier_ev": 0.117, "hole_barrier_ev": 0.113, "insulator_gap_ev": 0.095, "density_g_cm3": 0.074, "optical_permittivity": 0.037}, "partly_crystallised_but_counted_with_the_rest": {"stacks": "0 of 10", "cells_of_the_glass": "1 of 6"}, "definitions": "The barrier for holes is the channel's valence edge less the insulator's, and that for electrons is the insulator's conduction edge less the channel's. By our own rule, the glass's valence edge passes over one filled level for every 20 anions, which in oxides usually puts it 0.2 to 0.7 eV under the highest, and with nitrogen can put it further. Its conduction edge passes over up to as many empty levels that are spread over fewer than ten atoms.", "run_times": ["r²SCAN and HSE06 on the channel's crystal in our DFT code (4 atoms): 11 s on 16 vCPUs (Intel Xeon).", "melt, quench and vibrations of the glass with PET-MAD, 6 runs (98 atoms): 1,223 to 2,092 s each on 4 vCPUs (AMD EPYC, Intel Xeon).", "r²SCAN relaxation of the glass in our DFT code, 6 runs (98 atoms): 242 to 1,511 s each on 16 vCPUs (Intel Xeon).", "levels of the glass in our DFT code, once with HSE06 and twice with dielectric-dependent PBE0, 6 runs (98 atoms): 516 to 1,019 s each on 16 vCPUs (Intel Xeon).", "melt and quench of the insulator on the channel with PET-MAD, 10 runs (275 atoms): 570 to 1,276 s each on 16 vCPUs (AMD EPYC, Intel Xeon).", "r²SCAN relaxation of the stack in our DFT code, 10 runs (365 atoms): 674 to 1,473 s each on 16 vCPUs (Intel Xeon)."]}